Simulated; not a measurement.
{"formula": "Ag2CdSiTe2Se2", "space_group": "Fmm2", "property": "refractive index and optical absorption", "method": {"name": "r²SCAN+rVV10 by independent particles, moved to HSE06's gap, without excitons, local fields, phonons or spin–orbit coupling", "program": "dft", "known_error": "In our tests on 54 crystals with direct gaps over 1.2 eV, it missed the refractive index measured below the gap by 3% on average, while Abbe numbers were about a quarter too high, and absorption near the edge was often only half the measured."}, "notes": ["If p, d or f levels of Te form a band edge, spin–orbit coupling mixes them, which can shrink the spread between polarisations.", "The onsets share the error of HSE06's gap. In our tests on 80 compounds of Cu or Ag, HSE06 missed the measured gap by 0.35 eV on average, and was usually too narrow.", "The remaining notes are on the crystal's structure and ground state.", "r²SCAN+rVV10 puts Cu's and Ag's filled d levels too high, so such a compound's gap is typically 0.6 to 1.1 eV too narrow, and can close."], "caution": "Some of these results are doubtful; see the notes after them.", "structure": {"cell": {"a": 8.439, "b": 8.712, "c": 12.215}, "sites": [["Ag", "8b", 0.25, 0.25, 0], ["Cd", "4a", 0, 0, 0.2311], ["Si", "4a", 0, 0, 0.7289], ["Te", "8c", 0, 0.2275, 0.8553], ["Se", "8d", 0.2205, 0, 0.6175]], "relaxed_in": "r²SCAN+rVV10", "starting_structure": "a calculated one from the Open Quantum Materials Database"}, "values": {"refractive_index_at_long_wavelengths": 2.81, "electronic_permittivity": 7.88, "refractive_index_at_589_nm": 3.06, "refractive_index_at_589_nm_by_polarisation": {"along a": 2.72, "along b": 3.22, "along c": 3.21}, "birefringence_at_long_wavelengths": 0.108, "birefringence_at_589_nm": 0.495, "abbe_number": null, "onset_of_direct_absorption_at_1_per_μm_eV": 1.3, "onset_above_band_gap_eV": 0.37, "onset_of_direct_absorption_at_10_per_μm_eV": 2.51, "direct_absorption_at_589_nm_per_μm": 7.4, "efficiency_of_an_ideal_solar_cell_0.5_μm_thick_by_direct_absorption_percent": 22.8}, "ground_state": {"method": "r²SCAN+rVV10", "program": "dft", "energy_above_hull_meV_per_atom": 70, "magnetic_order": "none"}, "notes_on_the_results": {"notes": ["Every transition is moved up by 0.49 eV, which makes the least direct gap 1.03 eV, as in HSE06. The band gap in HSE06 is 0.93 eV, and without phonons nothing is absorbed between the two.", "The transition across r²SCAN+rVV10's least direct gap, at Γ, is allowed: its Kane energy 2|p|²/m is 1.41 eV, as a mean over polarisations (4.2 along a, 0.00 along b and 0.00 along c).", "Some polarisation reaches 1 per μm at 1.06 eV, and at 1.56 eV all of them do, a spread of 0.50 eV. By axis, it is first reached at 1.06 eV along a, 1.34 eV along b and 1.56 eV along c.", "Up to 8 eV, the mean ε₂, smoothed, has peaks of 11 at 4.8 eV and 8.5 at 6.4 eV.", "Light of 589 nm lies above the direct gap, so the index there is the real part of a complex one, which we haven't tested and which can change fast with the wavelength. The mean index rises by 0.1264 from 656 to 486 nm, for an Abbe number of 16.3, which doesn't count, since the crystal absorbs at or near those wavelengths.", "Sunlight (AM1.5G) offers 51.9 mA/cm² above the band gap of 0.93 eV, of which a film 500 nm thick on a mirror, with no reflection at its front, absorbs 39.2 by direct transitions. With only the radiative loss of a perfect absorber with that gap, a film's efficiency would be 22.8%.", "Spin–orbit coupling, which is left out, narrows the least direct gap by 0.09 eV, and may move the onsets by as much."]}, "run_times": {"this_property": ["HSE06 single point with band energies (8 atoms, 75 k-points, bands at 3 k-points): 69 s on 16 vCPUs (Intel Xeon).", "HSE06 single point (8 atoms, 75 k-points): 1.7 min on 16 vCPUs (AMD EPYC).", "r²SCAN+rVV10 single point with independent-particle optics, 2 runs (8 atoms, 147 k-points): 31 s (1 k-point for the optics, 13 empty bands) and 4.0 min (41 empty bands) on 4 vCPUs (AMD EPYC).", "Together these used 64 vCPU-minutes."]}}